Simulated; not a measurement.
{"formula": "RhIrPt6", "space_group": "P4/mmm", "property": "Mössbauer parameters", "of": {"nucleus": "193Ir"}, "method": {"name": "r²SCAN", "program": "dft", "known_error": "These runs use's own PAW data, which differ from the ground state's."}, "notes": ["Spin–orbit coupling is left out, which can move the gradients at and beside Ir and Pt. In our tests it moved some heavy elements' by next to nothing, and Bi's in Bi₂Se₃ by over half."], "values": {"sites": {"Ir": {"isomer_shift_mm_per_s": -0.7, "quadrupole_splitting_mm_per_s": 0.23, "Vzz_1e21_V_per_m2": 1.52, "asymmetry": 0, "Vzz_axis": "along c"}}}, "structure": {"cell": {"a": 3.91, "c": 7.827}, "sites": [["Rh", "1a", 0, 0, 0], ["Ir", "1b", 0, 0, 0.5], ["Pt", "1c", 0.5, 0.5, 0], ["Pt", "1d", 0.5, 0.5, 0.5], ["Pt", "4i", 0, 0.5, 0.2506]], "relaxed_in": "r²SCAN", "starting_structure": "a calculated one from the Alexandria database"}, "ground_state": {"method": "r²SCAN", "program": "dft", "energy_above_hull_meV_per_atom": 51, "magnetic_order": "none"}, "notes_on_the_results": {"notes": ["The parameters are for atoms at rest. Velocities are for the γ ray of 73 keV. The splitting has the sign of eQVzz, for the ground level's tabulated quadrupole moment Q of +751 mb (Stone, IAEA, INDC(NDS)-0833, 2021).", "At Ir, a coarser mesh of k-points changes the quadrupole splitting by 0.01 mm/s.", "By Löwdin's projections in the DFT code, Ir's d orbitals hold 7.91 electrons, and dxy + dx²−y² − (dxz + dyz)/2 − dz² is +0.02, with z along the axis of Vzz. These counts move charge from anions to cations, so they compare only between sites with like neighbours, and to about 0.03 electron. A positive imbalance makes Vzz more positive, but uneven p orbitals, which aren't counted, often outweigh it.", "The isomer shift is against Ir metal, from the density at the nucleus by a straight line that is fitted to the measured shifts of 7 sites. So few sites make the known error itself unsure, and five of them are complex ions, which we calculated in salts of our own choice."]}, "run_times": {"this_property": ["r²SCAN single point with electric field gradients (8 atoms, 3,150 k-points): 1.9 min on 4 vCPUs (Intel Xeon).", "r²SCAN single point with electric field gradients on a coarser k-mesh as a check (8 atoms, 1,536 k-points): 27 s on 4 vCPUs (Intel Xeon).", "r²SCAN single point (8 atoms, 810 k-points): 41 s on 4 vCPUs (Intel Xeon).", "Together these used 12 vCPU-minutes."]}}